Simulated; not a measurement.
{"formula": "Zn2SeS", "space_group": "P-4m2", "property": "point defect", "of": {"defect": "Zn vacancy"}, "method": {"name": "HSE06 supercell at one k-point, with the atoms held where r²SCAN left them after a search in PBEsol, and corrected for its size", "program": "VASP 6.6.1, with our DFT code for the band gap and the permittivities, and pydefect 0.10.1 for the correction", "known_error": "This sort of defect wasn't checked systematically, but donors' levels deeper than 0.1 eV were 0.3 eV from measured ones on average, and anion vacancies' 0.5 eV; it binds localised holes less deeply than our study in r²SCAN, by up to 2 eV in the widest gaps."}, "notes": ["Only the nearest neighbours are listed, so longer bonds may be left out.", "The remaining notes are on the crystal's structure and ground state.", "The gap in r²SCAN is typically 20 to 30% too narrow, by our tests."], "caution": "Some of these results are doubtful; see the notes after them.", "structure": {"cell": {"a": 3.909, "c": 5.527}, "sites": [["Zn", "2g", 0, 0.5, 0.2629], ["Se", "1a", 0, 0, 0], ["S", "1c", 0.5, 0.5, 0.5]], "relaxed_in": "r²SCAN", "starting_structure": "a calculated one from the Materials Project"}, "values": {"host_band_gap_eV": 2.76, "stable_charges": [2, 0, -1, -2], "further_charges_may_be_stable": true, "transition_levels": [{"charges": "+2/0", "above_valence_band_eV": 0.3, "below_conduction_band_eV": 2.46}, {"charges": "0/-1", "above_valence_band_eV": 0.87, "below_conduction_band_eV": 1.88}, {"charges": "-1/-2", "above_valence_band_eV": 1.05, "below_conduction_band_eV": 1.71}]}, "ground_state": {"method": "r²SCAN", "program": "our DFT code", "energy_above_hull_meV_per_atom": 10, "magnetic_order": "none"}, "notes_on_the_results": {"notes": ["Charges from +4 to −2 were calculated, in a supercell of 48 atoms whose images lie 10.3 Å apart. There, at one mean-value k-point, away from Γ, VASP relaxed 30 defect structures with PBEsol, and then, with r²SCAN, the best at each charge that the defect held. A relaxation stops, often at its first step in the second functional, once it is predicted to gain under 4 meV more in the first or 8 meV in the second, and that gain is counted. One that runs out of steps may have up to 50 meV left. The size correction (after Kumagai and Oba) uses a static permittivity of 9.0.", "VASP then ran HSE06 on five of the defect's structures and on the perfect cell, with the atoms held. Those are the states that were stable in r²SCAN or might become so, and the hybrid hasn't tested any other charge. The valence-band top is the perfect cell's highest level, moved by r²SCAN's step from its k-point to the true top, and the gap of 2.8 eV is HSE06's by our DFT code.", "A hybrid can put a charge's structures and spins in another order than r²SCAN does, and tends to favour bonds between anions. So any other one that r²SCAN had relaxed was to be repeated too, if by r²SCAN's differences of energy it would come within 0.2 eV of being stable in HSE06, within 0.5 eV at a charge that HSE06 hadn't yet run, or within 0.8 eV where it has more such bonds than r²SCAN's choice. That doesn't hold for the spread form of a carrier whose trapped form HSE06 had run. That added one run, at a charge of +2. For the charge of +2, a state with one fewer such bond lies 0.06 eV below the first one that HSE06 ran, and takes its place. r²SCAN had put it 0.07 eV above its own choice. One further state at a charge of +3 was left out, since r²SCAN holds its carriers only loosely. It may be stable all the same.", "As the Fermi level rises through the gap, the defect's charge goes from +2 to 0, then −1, then −2. (+2/0) lies 0.30 eV above the valence-band top and 2.46 eV below the conduction-band bottom. It takes more than one electron at once (negative U), and there the charge +1 lies 0.90 eV higher. (0/−1) lies 0.87 eV above the valence-band top and 1.88 eV below the conduction-band bottom. (−1/−2) lies 1.05 eV above the valence-band top and 1.71 eV below the conduction-band bottom.", "Counting from the valence-band top, the study from r²SCAN's energies, in the same gap, has (+2/0) at 0.23 eV; (0/−1) unsettled at 0.44 eV; (−1/−2) at 1.27 eV. That study's energy at a charge of −1 isn't plain r²SCAN's, whose self-interaction tends to spread a carrier. The trapped hole's energy is taken from its orbital, as calculated in the same structure without that carrier.", "At a charge of −2, its 2 nearest S (at first 2.35 Å away) move by under 0.05 Å on average, and its 2 nearest Se (at first 2.44 Å away) move about 0.15 Å inwards. At a charge of −1, with one unpaired electron and 51% of the atoms' spin on one Se, its 2 nearest S (at first 2.35 Å away) move by under 0.05 Å on average, and its 2 nearest Se (at first 2.44 Å away) move by up to 0.2 Å inwards. At a charge of 0, its 2 nearest S (at first 2.35 Å away) move about 0.05 Å outwards, and its 2 nearest Se (at first 2.44 Å away) move about 0.55 Å inwards, and two Se have formed a bond of 2.43 Å. At a charge of +2, one Se atom nearby moves 2.0 Å, into the empty site, and then has 1 S at 2.24 Å and 1 Se at 2.38 Å.", "With self-interaction taken out, the study in r²SCAN traps a hole 1.27 eV from the valence-band top, at a charge of −1. Methods can differ by half an eV or more on such a carrier, even on one structure.", "At a charge of 0 or above, the vacancy's holes can bond the anions around it in many ways. So further starting structures brought those anions together, or moved one towards the empty site. The most promising new structures, if any, were also relaxed in r²SCAN, and count where it finds them clearly lower. A still lower one isn't ruled out. That near the valence-band top, and at so high a charge, (+2/0) may not lie in the gap at all, given the error of the correction for the cell's size.", "The charge −1 is stable by only 0.09 eV, which is within this method's error, so it may not be stable at all. HSE06 often makes so wide a gap too narrow, by a few tenths of an eV or, in the widest, by over 2 eV, so levels may lie further from one edge or both than is given, and one just inside the true gap may be missed."]}, "run_times": {"this_property": ["Our DFT code, r²SCAN single point (4 atoms, 96 k-points): 10 s on 4 vCPUs (AMD EPYC 7R43).", "Our DFT code, HSE06 single point (4 atoms, 108 k-points): 9 s on 16 vCPUs (Intel Xeon).", "Our DFT code, r²SCAN single point with band energies (4 atoms, 216 k-points, bands at 4 k-points): 4 s on 4 vCPUs (AMD EPYC 9R45).", "Our DFT code, r²SCAN DFPT Γ-point phonons, permittivity and Born charges with their ground state (4 atoms, 245 k-points, further k-points of its own for the field's response): 20 s on 4 vCPUs (AMD EPYC 9R45).", "pydefect, finite-size charge corrections, 38 runs: 2 to 4 s each on 4 vCPUs, summing to 92 s.", "Its runs, timed or not, include those on the perfect crystal, and the semilocal search for the defect's structures."]}}